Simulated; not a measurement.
{"formula": "LiTbSe2", "space_group": "R-3m", "property": "point defect", "of": {"defect": "Li vacancy"}, "method": {"name": "r²SCAN supercell at one k-point, searched from several starting structures in PBEsol, corrected for its size, and set against HSE06's band edges", "program": "VASP 6.6.1, with our DFT code for the band edges and the permittivity, and pydefect 0.10.1 for the correction"}, "notes": ["Charges from +1 to −1 were calculated, in a supercell of 48 atoms whose images lie 10.7 Å apart. There, at one mean-value k-point, away from Γ, VASP relaxed six defect structures with PBEsol, and then, with r²SCAN, the best at each charge that the defect held. A relaxation stops, often at its first step in the second functional, once it is predicted to gain under 4 meV more in the first or 8 meV in the second, and that gain is counted. One that runs out of steps may have up to 50 meV left. The size correction (after Kumagai and Oba) uses a static permittivity of 17 to 21 by axis.", "Aligned by the mean electrostatic potential, HSE06's valence-band top lies 0.28 eV below r²SCAN's, and its conduction-band bottom 0.09 eV above r²SCAN's, whose gap is 1.94 eV with the supercell's settings. The 4f electrons of Tb are held in the core, so any band edge, level or trapping that they would bring is left out. Unless it is said below, a deep level stays put while those edges move, so its depth changes by that edge's shift.", "The remaining notes are on the crystal's structure and ground state.", "Tb is calculated as trivalent, with its 4f electrons held in the core, so their moment and levels are left out. Its PAW file is pslibrary's, regenerated with an added f projector that was set by agreement with VASP.", "The gap in r²SCAN is typically 20 to 30% too narrow, by our tests."], "caution": "Some of these results are doubtful; see the notes after them.", "values": {"host_band_gap_eV": 2.31, "stable_charges": [0, -1], "further_charges_may_be_stable": true, "transition_levels": [{"charges": "0/-1", "above_valence_band_eV": 0.03, "below_conduction_band_eV": 2.28, "kind": "shallow acceptor"}], "formation_energy_with_fermi_level_at_valence_band_top_eV": {"0": 1.25, "-1": 1.28}, "formation_energy_with_fermi_level_in_mid_gap_eV": 0.13, "growth_for_these_energies": {"favours_the_defect": "most", "chemical_potentials_from_elements_at_0_K_eV": {"Li": -2.3}, "in_equilibrium_with": ["elemental Se", "solid Tb₈Se₁₅ from the Materials Project"]}, "opposite_growth": {"chemical_potentials_from_elements_at_0_K_eV": {"Li": -0.64}, "in_equilibrium_with": ["solid Li₂Se from the Materials Project", "solid Li₃Tb₅Se₈ from Alexandria"], "adds_to_formation_energy_eV": 1.66}}, "structure": {"cell": {"a": 4.074, "c": 19.484}, "sites": [["Li", "3a", 0, 0, 0], ["Tb", "3b", 0, 0, 0.5], ["Se", "6c", 0, 0, 0.2507]], "relaxed_in": "r²SCAN", "starting_structure": "a calculated one from the Materials Project"}, "ground_state": {"method": "r²SCAN", "program": "our DFT code", "energy_above_hull_meV_per_atom": 0, "magnetic_order_without_4f_moments": "none"}, "notes_on_the_results": {"notes": ["The level (0/−1) is shallow: no deeper state of its hole was found by a search that began in PBEsol, and a hydrogen-like model with a calculated band mass of 0.79 free-electron masses binds it by roughly 0.028 eV.", "At a charge of −1, its 6 nearest Se (at first 2.85 Å away) move about 0.05 Å outwards.", "With the Fermi level at the valence-band top, Tb on Li's site and a distant vacancy of Tb together cost 0.8 eV less, so there this vacancy may turn into such a pair.", "With the Fermi level less than 1.02 eV below the conduction-band bottom its energy is below zero, so it would form until it had pushed the Fermi level back.", "The remaining notes are on the crystal's structure and ground state.", "Learned potentials relaxed some other structures of this formula and put them higher, and DFT didn't calculate them, so one may still be lower."], "on_the_method": {"known_error": "This sort of defect wasn't checked systematically, but donors' levels deeper than 0.1 eV were 0.4 eV from measured ones on average, and anion vacancies' 0.6 eV; formation energies were 0.5 eV off for Schottky and Frenkel pairs, nearly all in halides, and a like calculation of neutral oxygen vacancies was 0.8 eV off."}}, "run_times": {"this_property": ["Our DFT code, r²SCAN single point (4 atoms, 108 k-points): 7 s on 4 vCPUs (AMD EPYC).", "Our DFT code, HSE06 single point with band energies (4 atoms, 108 k-points, bands at 1 k-point): 25 s on 16 vCPUs (AMD EPYC).", "Our DFT code, r²SCAN single point with band energies (4 atoms, 196 k-points, bands at 4 k-points): 8 s on 4 vCPUs (AMD EPYC).", "Our DFT code, r²SCAN DFPT Γ-point phonons, permittivity and Born charges with their ground state (4 atoms, 108 k-points, 864-point k-mesh for the field's response in a reduced basis, 1,176-point k-mesh for the sum of the electric susceptibility): 3.1 min on 4 vCPUs (Intel Xeon 6975P-C).", "Our DFT code, r²SCAN DFPT Γ-point phonons with their ground state (4 atoms, 392 k-points): 1.7 min on 4 vCPUs (Intel Xeon 6975P-C).", "pydefect, finite-size charge corrections, 5 runs: 2 to 4 s each on 4 vCPUs (Intel Xeon), summing to 13 s.", "Its runs, timed or not, include those on the perfect crystal, and any on an element, but not those behind its hull of competing phases."]}}